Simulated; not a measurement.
{"formula": "BAs", "space_group": "F-43m", "property": "the optical frequencies, with the atoms that move in each", "method": {"name": "lattice dynamics at Γ, starting from the crystal as relaxed in PBE", "program": "our DFT code", "run_in": "PBE", "as_run": ["Our DFT code calculated the vibrations at Γ by perturbation theory in PBE, for the relaxed crystal."], "in_general": "The harmonic frequencies at the zone centre of the primitive cell are calculated in the ground state's own method and magnetic order, for a metal or an insulator. They leave out the longitudinal shift, anharmonicity and the rest of the zone, so they can't show that a crystal is stable. Against 15 or more crystals' measurements, r²SCAN's and HSE06's highest frequency was typically 2 or 3% off, more if soft. Our DFT code gives the force constants, or VASP the forces on displaced atoms, from which our own scripts take them. The scripts impose the crystal's symmetry and the acoustic sum rule, and find the modes."}, "notes": ["Our DFT code calculated the vibrations at Γ by perturbation theory in PBE, for the relaxed crystal."], "values": {"lowest_optical_vibration_at_Γ_in_cm⁻¹": 678, "highest_vibration_at_Γ_without_the_longitudinal_shift_in_cm⁻¹": 678}, "structure": {"cell": {"a": 4.809}, "sites": [["B", "4a", 0, 0, 0], ["As", "4c", 0.25, 0.25, 0.25]], "relaxed_in": "PBE", "starting_structure": "a measured one from the Crystallography Open Database"}, "notes_on_the_results": {"notes": ["Optical vibrations at Γ in cm⁻¹: 678 (×3). Its kinetic energy is 87% B and 13% As. In a polar crystal these are the transverse frequencies.", "Each element's frequency in cm⁻¹, if one of its atoms moved in every primitive cell, all in step, with the other atoms held, as a root mean square over sites and directions: B 634 and As 241. That leaves out the forces between an atom and its own copies, the nearest 3.4 Å away, so an atom that moved alone could be far faster. The root mean square of all the frequencies at Γ, with the three acoustic ones as zero, is 480 cm⁻¹."]}, "run_times": {"this_calculation": ["Our DFT code, PBE DFPT Γ-point phonons with their ground state (2 atoms, 7×7×7 k-mesh): 2 s on 4 vCPUs (Intel Xeon)."]}}